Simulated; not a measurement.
{"formula": "Zr2FePtSb2", "space_group": "I-42d", "property": "Seebeck coefficient against doping and temperature", "of": {"carriers": "holes"}, "method": {"name": "Boltzmann equation at a constant relaxation time, on r²SCAN's bands with spin–orbit coupling", "program": "The DFT code and BoltzTraP2 26.3.1", "known_error": "In our only tests with gaps over 1 eV in r²SCAN, on three oxides and TiCoSb, whose gaps reach 2.2 eV, it fell short of all 14 measured coefficients, typically by a third."}, "notes": ["BoltzTraP2 interpolated the bands from 124 k-points that symmetry leaves distinct, and misses further points near the edges by about 2 meV.", "In an intermetallic compound of a transition metal, HSE06 can make the gap far too wide.", "Each mass is that of one parabolic band with as many holes and the same conductivity or Seebeck coefficient. Those are of the holes alone, and count the undoped crystal's own among them.", "The values without an axis are for grains of all orientations side by side.", "While one sign of carrier conducts, the coefficient depends on how the relaxation time changes with energy, and not on its length. The second set of values has scattering in proportion to the density of states, which in doped crystals missed measurements by more, nearly always falling short, and sometimes had the wrong sign.", "Doping only moves the Fermi level in the static crystal's bands, which is crude at 10²¹ per cm³. Phonon drag and polarons are left out, and whether the crystal can be so doped or so heated isn't calculated.", "The remaining notes are on the crystal's structure and ground state.", "The gap in r²SCAN is typically 20 to 30% too narrow, by our tests."], "caution": "Some of these results are doubtful; see the notes after them.", "values": {"net_doping_per_cm3": [1e+18, 1e+19, 1e+20, 1e+21], "seebeck_coefficient_microvolt_per_K": {"300 K": [685, 487, 295, 127], "600 K": [781, 582, 385, 196], "900 K": [504, 619, 427, 232]}, "seebeck_coefficient_with_scattering_by_density_of_states_microvolt_per_K": {"300 K": [598, 402, 217, 85], "600 K": [716, 518, 323, 146], "900 K": [436, 567, 376, 187]}, "seebeck_coefficient_by_axis_microvolt_per_K": {"a": {"300 K": [690, 492, 298, 128], "600 K": [781, 583, 385, 195], "900 K": [561, 619, 426, 230]}, "c": {"300 K": [615, 418, 228, 109], "600 K": [773, 576, 382, 220], "900 K": [-131, 620, 458, 271]}}, "conductivity_over_relaxation_time_1e18_per_ohm_m_s": {"300 K": [0.016, 0.16, 1.6, 15], "600 K": [0.015, 0.15, 1.5, 14], "900 K": [0.02, 0.13, 1.3, 13]}, "conductivity_over_relaxation_time_by_axis_1e18_per_ohm_m_s": {"a": {"300 K": [0.023, 0.23, 2.2, 22], "600 K": [0.021, 0.21, 2.1, 20], "900 K": [0.028, 0.19, 1.9, 18]}, "c": {"300 K": [0.0029, 0.028, 0.25, 1.5], "600 K": [0.0018, 0.018, 0.18, 1.6], "900 K": [0.0051, 0.018, 0.18, 1.7]}}, "undoped_seebeck_coefficient_microvolt_per_K": {"600 K": 109, "900 K": 32}, "undoped_seebeck_coefficient_with_scattering_by_density_of_states_microvolt_per_K": {"600 K": 34, "900 K": -28}, "undoped_seebeck_coefficient_by_axis_microvolt_per_K": {"a": {"600 K": 277, "900 K": 141}, "c": {"600 K": -828, "900 K": -585}}, "undoped_conductivity_over_relaxation_time_1e18_per_ohm_m_s": {"600 K": 0.00018, "900 K": 0.015}, "undoped_conductivity_over_relaxation_time_by_axis_1e18_per_ohm_m_s": {"a": {"600 K": 0.00023, "900 K": 0.02}, "c": {"600 K": 8.3e-05, "900 K": 0.0069}}, "undoped_carriers_of_each_sign_per_cm3": {"600 K": 6800000000000000.0, "900 K": 6.1e+17}, "fermi_level_below_the_valence_band_top_eV": {"300 K": [-0.13, -0.07, -0.01, 0.08], "600 K": [-0.33, -0.21, -0.09, 0.05], "900 K": [-0.54, -0.38, -0.2, 0.0]}, "conductivity_mass_in_electron_masses": {"300 K": [1.8, 1.8, 1.8, 1.9], "600 K": [1.9, 1.9, 1.9, 2.0], "900 K": [2.1, 2.1, 2.1, 2.2]}, "seebeck_mass_in_electron_masses": {"300 K": [4.4, 4.4, 4.5, 4.9], "600 K": [4.6, 4.6, 4.6, 4.6], "900 K": [4.3, 4.3, 4.3, 4.2]}, "highest_power_factor_over_relaxation_time_1e10_W_per_m_K2_s": {"300 K": 24, "600 K": 54, "900 K": 68}, "doping_at_that_power_factor_per_cm3": {"300 K": 1e+21, "600 K": 1e+21, "900 K": 1e+21}, "seebeck_coefficient_at_that_power_factor_microvolt_per_K": {"300 K": 127, "600 K": 196, "900 K": 232}, "gap_of_these_bands_eV": 1.18}, "structure": {"cell": {"a": 6.256, "c": 12.384}, "sites": [["Zr", "8d", 0.2398, 0.25, 0.125], ["Fe", "4a", 0, 0, 0], ["Pt", "4b", 0, 0, 0.5], ["Sb", "8d", 0.7682, 0.25, 0.125]], "relaxed_in": "r²SCAN", "starting_structure": "a calculated one from the Open Quantum Materials Database"}, "ground_state": {"method": "r²SCAN", "program": "dft", "energy_above_hull_meV_per_atom": 0, "magnetic_order": "none"}, "notes_on_the_results": {"notes": ["The undoped crystal's own electrons and holes change the coefficient by 10 μV/K or more up to 10¹⁸ per cm³ at 900 K, and the second set's often at heavier doping and lower temperature too. Those values hang on the gap, and on giving electrons and holes the same relaxation time. HSE06 gives these bands a gap of 1.54 eV.", "The bands have a gap of 1.18 eV, against a gap of 1.20 eV without spin–orbit coupling.", "Within 0.3 eV of their top, the valence bands have maxima at the zone-boundary point k = (0.5, 0.5, 0) (2 valleys), at the zone-boundary point k = (0.5, 0.5, 0) (2 valleys, 0.02 eV lower), at the zone-boundary point k = (0.5, 0.5, 0.5) (2 valleys, in one spin–orbit branch, 0.07 eV lower), at the zone-boundary point k = (0.5, 0.5, 0.5) (one valley, in one spin–orbit branch, 0.09 eV lower) and further off at other points. Here k is in the reciprocal axes of the conventional cell. Valleys with a barrier of under 15 meV between them count as one. Where the coupling parts the spins, a valley that is named for a point may lie beside it.", "The undoped values hang on the gap, and the coefficient above all on the assumption that electrons and holes have the same relaxation time. At 900 K the two sets disagree even in its sign, so the bands alone don't settle it. At 600 K they hold only for a perfect crystal, since a real one's defects can outnumber so few carriers. At 600 K the coefficient can be tens of μV/K off, since the sums count no state over 18 kT from the Fermi level. At 300 K the gap is too wide for the sums to give them.", "The highest power factor is sought among the dopings of 10¹⁷ to 10²¹ per cm³ that give the coefficient the carriers' own sign, and leave the Fermi level within 0.5 eV of the gap. At 300, 600 and 900 K it is still rising at one of those limits."]}, "run_times": {"this_property": ["r²SCAN+SOC single point with band energies, 3 runs (12 atoms, 36 k-points): from 16 s (bands at 12 k-points) to 57 s (bands at 128 k-points) on 16 vCPUs, summing to 98 s.", "BoltzTraP2, band interpolation and Boltzmann transport (12 atoms, 40 bands, 124 irreducible k-points): 13 s on 4 vCPUs (Intel Xeon).", "BoltzTraP2, band interpolation and search for valleys (12 atoms, 40 bands, 124 irreducible k-points): 4 s on 4 vCPUs (Intel Xeon).", "Together these used 27 vCPU-minutes."]}}